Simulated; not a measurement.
{"material": "amorphous Si₄₈B₃₀Al₁₄Sr₈ oxide", "nominal_atomic_percent": {"Al": 5.19, "B": 11.11, "O": 62.96, "Si": 17.78, "Sr": 2.96}, "how_its_cells_were_made": "The learned potential PET-MAD-S 1.6 cooled 6 melts of about 99 atoms (starting temperature 4200 to 4500 K) at 120 K/ps, with its pressure corrected to DFT's, to 45% of their starting temperature, and then to 300 K in a few ps. VASP, in r²SCAN+rVV10 without spin, then relaxed each glass's atoms and volume at 0 K. Springs kept the hot anions from pairing. So fast a quench leaves more disorder than a real glass has, and the composition may really crystallise or unmix.", "cell": "Number 5 of 5. One cell's values scatter about the glass's.", "atoms_in_the_cell": {"Al": 5, "B": 11, "O": 63, "Si": 18, "Sr": 3}, "structure": {"method": "A learned potential's quench, last relaxed in r²SCAN+rVV10 by our DFT code.", "cubic_cell_side_angstrom": 11.044, "positions_angstrom": {"Al": [[1.89, 0.2, 0.0], [3.19, 10.28, 4.22], [9.95, 2.94, 9.55], [10.73, 2.96, 6.6], [8.57, 4.91, 7.5]], "B": [[3.58, 7.07, 1.81], [10.08, 5.25, 5.3], [4.11, 1.37, 5.86], [3.61, 5.35, 3.5], [2.59, 3.18, 6.87], [9.35, 7.27, 8.54], [2.13, 5.78, 6.76], [2.69, 7.81, 5.46], [7.44, 4.78, 2.5], [9.18, 9.0, 6.9], [4.77, 4.18, 10.48]], "O": [[6.72, 10.29, 5.0], [2.19, 6.54, 5.56], [5.98, 6.76, 9.81], [1.77, 6.24, 7.95], [6.05, 0.29, 1.05], [10.44, 6.21, 4.35], [7.77, 9.75, 2.27], [0.93, 10.93, 7.34], [2.26, 0.9, 9.46], [4.79, 7.64, 2.35], [2.97, 8.55, 4.35], [6.4, 7.76, 4.53], [11.02, 3.86, 10.66], [5.37, 1.54, 5.28], [3.58, 4.0, 3.31], [5.96, 3.56, 10.51], [4.78, 6.65, 7.48], [10.6, 1.45, 5.76], [7.09, 1.09, 3.24], [1.39, 2.58, 7.43], [10.9, 5.33, 1.84], [8.67, 4.92, 3.03], [2.94, 6.09, 2.55], [7.94, 5.39, 10.91], [9.56, 3.45, 7.86], [0.51, 0.99, 0.71], [4.74, 10.94, 3.25], [6.89, 5.03, 8.02], [0.44, 9.99, 4.87], [3.51, 10.84, 0.72], [3.4, 0.25, 5.6], [0.57, 8.92, 2.22], [9.7, 9.22, 0.55], [2.62, 4.47, 6.58], [8.04, 8.41, 6.44], [1.18, 9.7, 10.75], [3.91, 8.76, 8.98], [5.54, 9.0, 6.82], [2.99, 8.45, 6.67], [8.39, 7.7, 9.4], [9.97, 8.3, 7.79], [1.73, 3.49, 1.48], [8.83, 5.27, 5.83], [3.67, 2.38, 6.67], [7.33, 7.9, 0.62], [9.52, 10.24, 6.51], [10.74, 1.49, 9.01], [4.53, 5.91, 4.34], [10.27, 2.77, 2.01], [7.19, 3.71, 1.68], [9.2, 7.41, 2.37], [6.49, 5.74, 2.68], [8.45, 2.88, 10.39], [0.33, 7.35, 10.81], [4.4, 4.82, 9.31], [10.43, 0.19, 2.92], [8.75, 0.88, 1.12], [4.07, 2.06, 1.81], [11.01, 4.32, 5.62], [2.05, 10.9, 3.09], [9.63, 6.0, 8.37], [3.21, 7.38, 0.59], [3.9, 4.28, 0.49]], "Si": [[3.29, 3.47, 1.8], [0.14, 3.84, 1.24], [9.85, 6.01, 2.88], [1.12, 1.16, 8.38], [6.68, 8.84, 5.69], [8.56, 8.57, 1.48], [5.56, 5.74, 8.54], [4.54, 0.55, 1.67], [7.48, 6.85, 10.43], [6.02, 0.47, 4.28], [10.9, 10.96, 6.06], [0.6, 10.21, 3.23], [0.24, 8.71, 0.58], [5.61, 6.8, 3.51], [4.33, 8.23, 7.56], [10.28, 1.18, 1.65], [7.49, 0.27, 1.89], [7.43, 3.83, 0.08]], "Sr": [[1.36, 8.61, 8.57], [4.95, 8.87, 11.03], [1.89, 5.67, 10.34]]}}, "density": {"method": "The volume that VASP's r²SCAN+rVV10 gave after the learned potential's quench.", "known_error": "It was 4% from the measured density (root mean square) in 45 oxide glasses and dense films.", "g_per_cm3": 2.5}, "thermal_conductivity": {"method": "Calculated by the harmonic theory of Allen and Feldman, in r²SCAN+rVV10 without spin, by our plane-wave PAW DFT code. That relaxed the cell's atoms again at its volume, to 0.003 eV/Å, and found its force constants by perturbation theory, at 500 eV and Γ. They were interpolated to 4×4×4 wavevectors, with the long-ranged forces of the Born charges. A mode's diffusivity sums its couplings to the others by the heat flux, and we gave that sum's delta function a Gaussian's standard deviation of 1.6 meV, which is four spacings of the lower half of the modes. The modes have Bose–Einstein statistics, and the structure is frozen at every temperature. Anharmonicity, the long free paths of sound waves, any electrons' heat and a film's interfaces are left out.", "known_error": "It usually reads low, and it failed its check on films. For about 55 bulk oxide glasses at room temperature, it gave a median 0.8 of the measured value, and 0.65 to 1.1 for eight in ten. About a quarter of those were measured as diffusivities, which we multiplied by our own heat capacities. For 19 oxide and nitride films the median was 0.8 too, but that range was 0.5 to 1.6, and it predicted the changes between one laboratory's films no better than assuming none. In–Zn and In–Ga–Zn oxides read 0.45 to 0.75, and no oxide of Hf or Zr could be checked. Other temperatures are nearly unchecked, and the cold values can be much lower still, as Si₃N₄'s was at 100 K.", "at_300_k_w_per_m_k": 0.76, "along_x_y_and_z_at_300_k_w_per_m_k": [0.763, 0.756, 0.76], "by_temperature_w_per_m_k": {"100 K": 0.384, "150 K": 0.526, "200 K": 0.628, "250 K": 0.703, "300 K": 0.76, "400 K": 0.84, "500 K": 0.892, "600 K": 0.927}}, "dielectric_response": {"method": "Perturbation theory in r²SCAN+rVV10 by our DFT code, on a shifted 2×2×2 mesh, with the ions' part from the harmonic modes at Γ. One soft mode can dominate that part in a cell.", "known_error": "These weren't themselves checked against measurements. In 356 oxide cells both constants were a median 2% above those of a method in VASP, whose static constant erred by about 25% against measured oxides. That one was 1.6 to 1.8 times too high for five of nine films with much La or Zr, and only 0.4 to 0.6 of the four highest measured constants, those of Nb₂O₅, SrTa₂O₆, LaLuO₃ and a bismuth borate.", "electronic_dielectric_constant": 2.32, "static_dielectric_constant": 4.65, "mean_born_charges_e": {"Al": 2.67, "B": 2.19, "O": -1.62, "Si": 3.19, "Sr": 2.38}}, "notes_on_the_results": {"remarks": ["One melt gave no relaxation. The relaxation stalled."]}, "run_times": ["r²SCAN+rVV10 relaxation, perturbation theory with a field and Allen–Feldman sums in our DFT code (100 atoms): 444 s on 16 vCPUs (AMD EPYC)."]}